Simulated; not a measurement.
{"formula": "K3Cr2P3S12", "space_group": "P2_1/c", "property": "the band gap in the modified Becke–Johnson potential, a semilocal stand-in for a hybrid", "method": {"name": "the mBJ potential, starting from the crystal as relaxed in r²SCAN+rVV10", "program": "VASP 6.6.1", "in_general": "Tran and Blaha's potential (2009) is made for gaps. It is self-consistent on the ground state's structure and magnetic order, without spin–orbit coupling. In our tests against measured gaps, it erred by 0.2 eV without bias for 29 common s–p semiconductors, where r²SCAN was 0.55 too low. mBJ averaged 0.7 too low for wide-gap insulators, 0.4 for empty d shells and 1.3 for copper(I). Open d shells can be far off. VASP gives the potential and its levels, and our own scripts find the band edges."}, "structure": {"cell": {"a": 9.711, "b": 11.987, "c": 19.288, "beta": 113.69}, "sites": [["K", "4e", 0.1938, 0.1324, 0.1998], ["K", "4e", 0.2786, 0.0723, 0.5455], ["K", "4e", 0.2996, 0.0742, 0.8813], ["Cr", "4e", 0.2394, 0.7249, 0.7911], ["Cr", "4e", 0.2261, 0.7169, 0.6028], ["P", "4e", 0.0268, 0.1801, 0.3522], ["P", "4e", 0.2471, 0.7444, 0.4491], ["P", "4e", 0.4867, 0.6216, 0.7468], ["S", "4e", 0.0621, 0.6553, 0.6667], ["S", "4e", 0.0571, 0.6262, 0.0719], ["S", "4e", 0.0845, 0.6117, 0.2527], ["S", "4e", 0.1156, 0.6492, 0.8669], ["S", "4e", 0.1202, 0.6299, 0.477], ["S", "4e", 0.2476, 0.1714, 0.3877], ["S", "4e", 0.2915, 0.1142, 0.7114], ["S", "4e", 0.3918, 0.6797, 0.4061], ["S", "4e", 0.3827, 0.553, 0.6405], ["S", "4e", 0.3741, 0.684, 0.0507], ["S", "4e", 0.3973, 0.7147, 0.2272], ["S", "4e", 0.3935, 0.5593, 0.8171]], "relaxed_in": "r²SCAN+rVV10", "starting_structure": "a measured one from the Crystallography Open Database"}, "values": {"band_gap_in_mBJ_in_eV": null, "excess_of_the_least_direct_gap_over_the_band_gap_in_mBJ_in_eV": null}, "notes_on_the_results": {"notes": ["Band gap in mBJ, by VASP, on the structure and in the magnetic order that r²SCAN+rVV10 gave: not settled, since the electrons did not reach self-consistency. VASP's last run ended with a residual of 0.563 in the density, where under 0.02 is needed."]}, "run_times": {"this_calculation": ["VASP, mBJ ground state and band-edge search, including its r²SCAN start, with its SCF unconverged, 2 runs (80 atoms, 6 k-points, spin-polarised): 7.1 to 9.2 h each on 60 vCPUs (AMD EPYC)."]}}